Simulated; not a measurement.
{"formula": "Cs3SmP2S8", "space_group": "P2_1/c", "property": "effective masses", "method": {"name": "r²SCAN+rVV10 without spin–orbit coupling or phonons, as the bare bands' conductivity masses, averaged over each edge's carriers at 300 K", "program": "Our DFT code and BoltzTraP2 26.3.1", "known_error": "We have no test with 4f electrons in the core, and in our tests against HSE06 with spin–orbit coupling, r²SCAN's mean masses were 8% off for the electrons of 12 semiconductors and 13% off for the holes of nine, which were mostly too light."}, "notes": ["A carrier's mass is the harmonic mean over directions.", "The distance to the next band is the least at one k-point, among the states within 0.1 eV of the edge.", "Real 4f levels, which are left out, can lie within the gap, and then take the place of a band edge.", "Values are capped at 50 mₑ. A heavier mass is only rough, and the interpolation's noise can make it far too light.", "Coordinates of k are in the reciprocal axes of the conventional cell.", "The remaining notes are on the crystal's structure and ground state.", "Sm is calculated as trivalent, with its 4f electrons held in the core, so their moment and levels are left out. Its PAW file is pslibrary's, regenerated with an added f projector that was set by agreement with VASP.", "Sm's empty 4f level may really lie below the conduction band, and narrow the gap.", "The gap in r²SCAN+rVV10 is usually too narrow, unless a real 4f level lies inside it."], "values": {"electron_mass_mₑ": 1.1, "electron_masses_by_direction_mₑ": {"along b": 0.49, "at 18° from c": 2.6, "at 18° from the normal to the bc plane": 3.9}, "electron_density_of_states_mass_mₑ": 1.4, "effective_density_of_conduction_states_at_300_K_per_cm3": 4e+19, "conduction_bottom_at": "Γ", "distance_to_the_next_conduction_band_eV": 0.0, "hole_mass_mₑ": 2.0, "hole_masses_by_direction_mₑ": {"along b": 0.74, "at 6° from the normal to the bc plane": 8.6, "at 6° from c": "over 50"}, "hole_density_of_states_mass_mₑ": 3.3, "effective_density_of_valence_states_at_300_K_per_cm3": 1.5e+20, "valence_top_at": "zone-boundary point k = (0.5, 0, 0)", "distance_to_the_next_valence_band_eV": 0.0}, "structure": {"cell": {"a": 15.267, "b": 6.894, "c": 19.723, "beta": 130.1}, "sites": [["Cs", "4e", 0.055, 0.2455, 0.1047], ["Cs", "4e", 0.1573, 0.2391, 0.3786], ["Cs", "4e", 0.4207, 0.7457, 0.5242], ["Sm", "4e", 0.3508, 0.7329, 0.7278], ["P", "4e", 0.1894, 0.7421, 0.2741], ["P", "4e", 0.3448, 0.2266, 0.1265], ["S", "4e", 0.0875, 0.7469, 0.1389], ["S", "4e", 0.1128, 0.736, 0.327], ["S", "4e", 0.2383, 0.5089, 0.5684], ["S", "4e", 0.2493, 0.0279, 0.5906], ["S", "4e", 0.2897, 0.5126, 0.8138], ["S", "4e", 0.2943, 0.5063, 0.3116], ["S", "4e", 0.4437, 0.2503, 0.5908], ["S", "4e", 0.4557, 0.1675, 0.2601]], "relaxed_in": "r²SCAN+rVV10", "starting_structure": "a calculated one from the Materials Project"}, "ground_state": {"method": "r²SCAN+rVV10", "program": "our DFT code", "energy_above_hull_meV_per_atom": 0, "magnetic_order_without_4f_moments": "none"}, "notes_on_the_results": {"notes": ["Holes, whose edge lies at the zone-boundary point k = (0.5, 0, 0): 0.74 mₑ along b, 8.63 at 6° from the normal to the bc plane and 98 at 6° from c, with a harmonic mean of 2.03. Their density-of-states mass, with all bands and valleys, is 3.33 mₑ. At the edge's own wavevector, the next band lies 0.04 eV lower. Among the states within 0.1 eV of the edge, that vertical distance falls to zero."]}, "run_times": {"this_property": ["Our DFT code, r²SCAN+rVV10 single point with band energies, 5 runs (56 atoms, 8 k-points): from 24 s (bands at 14 k-points) to 5.3 min (bands at 320 k-points) on 16 vCPUs, summing to 15 min.", "BoltzTraP2, band interpolation and Boltzmann transport (56 atoms, 13 bands, 229 irreducible k-points): 3 s on 4 vCPUs (AMD EPYC).", "Together these used 3.9 vCPU-hours."]}}